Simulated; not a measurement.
{"material": "amorphous TiO₂", "defect": "Sn in place of Ti", "method": "These results are calculated by density functional theory, in the hybrid HSE06 unless a key names another functional. The film is modelled by 6 periodic cells, with no surface, which were chosen from 8 for a low energy and a wide gap. First the learned potential PET-MAD-S 1.6 quenched them from the melt at about 50 K/ps, with springs to keep hot anions from pairing. r²SCAN then aged each by keeping whichever of over 100 local disturbances lowered it, and r²SCAN+rVV10 relaxed it to zero stress. Plain r²SCAN then relaxed its atoms once more. Each site is a random Ti atom of a cell. The film only relaxes about the defect, and isn't melted or annealed with it, so an impurity that was there during growth may be bonded otherwise. Our plane-wave PAW DFT code relaxed each charge at fixed volume and spin, first in r²SCAN (500 eV) from distorted starts and from the neighbouring charges' structures, and then in HSE06 (450 eV) from the best of those, at Γ. Spin–orbit coupling and zero-point motion are left out. Charged cells have Kumagai and Oba's correction, and vertical levels that of Gake et al., both in our own code, with the film's dielectric constants from perturbation theory in r²SCAN, at Γ in one to three of its cells.", "known_error": "In our tests, mostly on vacancies, H and main-group guests in oxides and nitrides, a site's thermodynamic level in HSE06 moved by 0.05 eV in VASP at the same structures (root mean square), by 0.2 in a cell four times as large, and by 0.2 with 60% more starts, which moved a mean of six sites by 0.1. Most hardly moved, and a few by 1 eV or more. Those starts moved HSE06's vertical levels by 0.4 eV, and formation energies in both HSE06 and r²SCAN by 0.2, apart from two sites in Si₃N₄. Where we compared them, HSE06's gaps of such cells lay from about 1.5 eV under measured ones (SiO₂ and AlN) to about 1 over (Nb₂O₅), so whether a level near an edge is in a real film's gap isn't settled.", "check_against_measurements": "In HSE06, eleven vertical levels in amorphous oxides were 0.9 eV from measured absorption, photoemission and detrapping energies (root mean square), which misses our bar of 0.6, though an absorption also has the attraction that these leave out. The error in a change was 1.2 eV, against 2.1 for predicting none. HSE06's thermodynamic levels in two silicate glasses failed against redox potentials in melts: under 80% of pairs were in order, and changes were worse than predicting none. A melt compensates each charge and these cells don't, and the errors follow the defect's charge, by about 1 eV for each unit.", "definitions": "A level is the Fermi level at which two relaxed charges are equal in energy, whatever barrier lies between them. A vertical level keeps the atoms of its first charge, and has no attraction between electron and hole. Each method's edges are its own highest filled and lowest empty levels of the same cell with nothing added. They can be tail states, and they and the film's own traps can lie on the miscoordinated atoms that a fast quench leaves. U is the level at which a charge gains an electron less that at which it loses one. It is given only at sites where every carrier is on or beside the defect, and the spin on the Sn changes in both steps with no bond between anions made or broken, so its mean needn't be the difference of the mean levels. A carrier counts as spread if under about half of it lies in a sphere of 15 atoms' volume. So small a cell can't hold a shallow, hydrogen-like state. A state with no unpaired electron is spin-restricted. Each method has its own state of each charge, which is the lowest that it found, except that one with a spread carrier has to be 0.7 eV lower to count, and one with a carrier trapped elsewhere 0.5 eV. Charges that weren't tried can be lower, as the film itself can trap further carriers. A bond is any contact within 0.45 Å of the covalent radii's sum that no third atom bridges at over 80°. Formation energies have the Fermi level at the method's own valence edge, and exchange atoms with grey Sn and ω-Ti. They leave out what the glass itself gained, where undoing the defect shows a gain. If the Sn held all the change, its formal valence would be the charge plus 4. An atom's spin or share is that in its Voronoi cell.", "charges_tried": ["+1", "0", "−1", "−2"], "site": "3 of 6", "place_angstrom": [7.85, 9.9, 8.75], "bonds_of_the_Ti_that_was_there_in_r2scan": "O at 1.84, O at 1.91, O at 1.92, O at 2.00, O at 2.12, O at 2.15 Å", "the_host_cells_atoms_by_number_of_bonds_in_r2scan": {"O": {"2": 15, "3": 51, "4": 6}, "Ti": {"5": 11, "6": 23, "7": 2}}, "structure_before_relaxing_made_from_the_r2scan_host": {"lattice_angstrom": [[10.487, 0.106, 0.014], [0.114, 10.981, 0.241], [0.017, 0.239, 10.713]], "positions_angstrom": {"O1": [6.76, 10.45, 10.22], "O2": [5.53, 4.83, 2.28], "O3": [4.77, 5.55, 10.15], "O4": [4.25, 8.07, 8.54], "O5": [6.57, 1.28, 1.33], "O6": [2.35, 3.66, 6.35], "O7": [2.44, 10.53, 4.53], "O8": [7.01, 5.62, 9.1], "O9": [0.89, 9.74, 0.11], "O10": [2.96, 9.18, 2.09], "O11": [5.14, 6.14, 7.32], "O12": [2.54, 11.28, 7.85], "O13": [1.26, 11.02, 2.43], "O14": [10.51, 5.24, 1.99], "O15": [5.25, 8.4, 5.93], "O16": [8.03, 5.24, 6.68], "O17": [10.33, 3.77, 10.89], "O18": [1.51, 1.32, -0.18], "O19": [10.34, 4.93, 7.31], "O20": [3.52, 6.74, 1.22], "O21": [10.3, 7.32, 6.8], "O22": [0.78, 2.41, 7.95], "O23": [7.03, 9.34, 4.1], "O24": [3.74, 6.77, 4.85], "O25": [6.07, 3.58, 7.82], "O26": [4.7, 3.18, 0.64], "O27": [0.74, 2.7, 3.22], "O28": [9.84, 6.08, 9.46], "O29": [2.83, 9.12, 6.83], "O30": [0.33, 7.08, 0.6], "O31": [8.21, 10.33, 1.95], "O32": [8.21, 3.77, 2.57], "O33": [4.35, 1.87, 6.59], "O34": [9.52, 1.55, 1.7], "O35": [2.28, 6.34, 6.64], "O36": [9.49, 0.78, 10.05], "O37": [1.32, 7.17, 3.48], "O38": [3.7, 0.89, 0.93], "O39": [1.83, 5.41, 9.43], "O40": [3.73, 10.24, 10.18], "O41": [3.15, 4.97, 3.31], "O42": [10.23, 10.97, 6.58], "O43": [1.46, 1.49, 5.5], "O44": [0.58, 9.13, 5.17], "O45": [6.75, 1.93, 5.93], "O46": [3.51, 2.12, 3.72], "O47": [2.32, 4.02, 0.86], "O48": [6.95, 8.31, 8.52], "O49": [8.75, 9.08, 10.48], "O50": [0.47, 4.95, 4.96], "O51": [6.54, 6.06, 4.81], "O52": [5.69, 9.83, 1.75], "O53": [7.14, 3.56, 0.11], "O54": [5.52, 7.39, 3.0], "O55": [8.14, 7.61, 2.1], "O56": [1.34, 7.93, 8.83], "O57": [5.59, 1.83, 9.49], "O58": [9.43, 2.62, 5.8], "O59": [5.1, 4.12, 5.14], "O60": [5.49, 11.17, 4.68], "O61": [5.88, 7.73, 0.26], "O62": [5.42, 10.62, 7.65], "O63": [3.34, 3.02, 9.01], "O64": [6.24, 2.22, 3.41], "O65": [7.73, 0.83, 7.91], "O66": [9.6, 9.26, 8.29], "O67": [8.37, 7.79, 5.57], "O68": [8.86, 3.25, 8.81], "O69": [8.22, 0.63, 4.18], "O70": [10.38, 9.05, 2.5], "O71": [9.11, 6.4, 3.88], "O72": [7.87, 10.01, 6.6], "Ti73": [10.1, 7.09, 2.41], "Ti74": [6.88, 0.27, 3.06], "Ti75": [0.61, 5.41, 10.81], "Ti76": [2.98, 2.71, 10.76], "Ti77": [8.49, 1.1, 5.98], "Ti78": [5.48, 0.38, 0.22], "Ti79": [4.95, 5.67, 3.89], "Ti80": [7.42, 7.51, 3.91], "Ti81": [9.43, 6.11, 5.74], "Ti82": [3.8, 7.49, 6.71], "Ti83": [4.58, 8.16, 1.65], "Ti84": [1.9, 1.37, 3.67], "Ti85": [1.07, 6.27, 8.04], "Ti86": [3.83, 9.94, 8.34], "Ti87": [0.51, 3.39, 6.18], "Ti88": [2.47, 10.56, 0.81], "Ti89": [1.44, 9.22, 3.44], "Ti90": [6.04, 1.59, 7.64], "Ti91": [1.59, 10.61, 6.23], "Ti92": [5.01, 2.14, 4.78], "Ti93": [0.11, 8.61, 9.93], "Ti94": [6.15, 4.94, 6.49], "Ti95": [5.8, 7.1, 9.22], "Ti96": [2.7, 2.28, 7.46], "Ti97": [3.92, 4.97, 1.14], "Ti98": [9.79, -0.08, 1.13], "Ti99": [6.17, 9.84, 5.77], "Ti100": [9.58, 9.05, 6.4], "Ti101": [9.91, 3.35, 2.09], "Ti102": [5.78, 3.96, 9.72], "Ti103": [6.61, 3.27, 1.87], "Ti104": [2.11, 5.84, 4.5], "Ti105": [8.69, 4.97, 8.52], "Ti106": [7.34, 8.94, 0.95], "Ti107": [10.29, 2.3, 9.58], "Sn108": [7.85, 9.9, 8.75]}}, "gap_in_hse06_ev": 4.27, "gap_in_r2scan_ev": 3.01, "levels": [{"charges": "+1/0", "above_valence_edge_in_hse06_ev": 0.87, "below_conduction_edge_in_hse06_ev": 3.4, "above_valence_edge_in_r2scan_ev": 0.19, "notes_on_hse06": ["Here the spin changes on the atoms beside the Sn, and hardly on the Sn itself."]}, {"charges": "0/−1", "above_valence_edge_in_hse06_ev": 3.63, "below_conduction_edge_in_hse06_ev": 0.64, "above_valence_edge_in_r2scan_ev": 2.97, "notes_on_hse06": ["Here a carrier lies mainly on the film's atoms beyond the defect's first neighbours at charge −1, in a trap that the film has anyway or that the defect made."]}, {"charges": "−1/−2", "above_valence_edge_in_hse06_ev": 3.76, "below_conduction_edge_in_hse06_ev": 0.5, "above_valence_edge_in_r2scan_ev": 3.01, "notes_on_hse06": ["Here a carrier lies mainly on the film's atoms beyond the defect's first neighbours at charge −1 and −2, in a trap that the film has anyway or that the defect made."]}], "vertical_levels": [{"from_charge": "+1", "to_charge": "0", "above_valence_edge_in_hse06_ev": 2.85, "below_conduction_edge_in_hse06_ev": 1.42}], "states_in_hse06": [{"charge": "+1", "unpaired_electrons": 1, "carriers": "on or beside the defect", "lowest_of_the_charges_tried_at_fermi_levels": "below 0.87 eV", "formation_energy_in_r2scan_ev": 4.67, "correction_included_in_hse06_ev": 0.1, "bonds_of_the_added_Sn": "O at 1.98, O at 1.98, O at 1.98, O at 2.14, O at 2.18, O at 2.21, O at 2.49 Å", "atoms_with_most_spin": [{"atom": "O48", "spin": 0.91, "from_the_added_atom_angstrom": 2.2, "bonds": "Ti at 2.01, Sn at 2.21 Å"}], "other_minima": [{"uncorrected_energy_over_this_in_hse06_ev": 0.1, "unpaired_electrons": 1}, {"uncorrected_energy_over_this_in_hse06_ev": 0.77, "unpaired_electrons": 1}], "unpaired_electrons_tried_in_either_method": [1], "starts": {"HSE06": 4, "r²SCAN": 9}, "largest_force_ev_per_angstrom": 0.038, "relaxed_positions_of_atoms_that_moved_over_0.15_angstrom": {"O8": [7.24, 6.02, 9.14], "O17": [10.44, 3.83, 10.78], "O27": [0.67, 2.58, 3.03], "O28": [9.95, 6.21, 9.45], "O30": [0.48, 7.04, 0.67], "O32": [8.19, 3.59, 2.4], "O34": [9.61, 1.54, 1.16], "O36": [9.41, 0.59, 9.78], "O48": [6.95, 8.5, 8.54], "O49": [8.86, 9.13, 10.66], "O53": [6.97, 3.59, -0.01], "O65": [7.74, 1.03, 7.79], "O69": [8.21, 0.74, 4.07], "O72": [7.92, 10.12, 6.48], "Ti93": [0.17, 8.45, 9.94], "Ti98": [9.78, -0.22, 1.0], "Ti101": [9.91, 3.3, 1.92], "Ti102": [5.56, 3.79, 9.73], "Sn108": [8.18, 10.29, 8.95]}}, {"charge": "0", "unpaired_electrons": 0, "lowest_of_the_charges_tried_at_fermi_levels": "above 0.87 eV and below 3.63 eV", "formation_energy_in_r2scan_ev": 4.86, "bonds_of_the_added_Sn": "O at 1.98, O at 2.00, O at 2.01, O at 2.03, O at 2.20, O at 2.20 Å", "unpaired_electrons_tried_in_either_method": [0], "starts": {"HSE06": 2, "r²SCAN": 8}, "largest_force_ev_per_angstrom": 0.02, "relaxed_positions_of_atoms_that_moved_over_0.15_angstrom": {"O41": [3.12, 4.93, 3.48], "Sn108": [7.94, 10.05, 8.77]}}, {"charge": "−1", "unpaired_electrons": 1, "carriers": "some trapped elsewhere in the film", "lowest_of_the_charges_tried_at_fermi_levels": "above 3.63 eV and below 3.76 eV", "formation_energy_in_r2scan_ev": 7.83, "correction_included_in_hse06_ev": -0.03, "bonds_of_the_added_Sn": "O at 1.98, O at 1.98, O at 2.01, O at 2.13, O at 2.21, O at 2.28, O at 2.33 Å", "atoms_with_most_spin": [{"atom": "Ti73", "spin": 0.85, "from_the_added_atom_angstrom": 5.5, "bonds": "O at 1.99, O at 1.99, O at 2.04, O at 2.08, O at 2.11, O at 2.14 Å"}], "other_minima": [{"uncorrected_energy_over_this_in_hse06_ev": 0.23, "unpaired_electrons": 1}], "unpaired_electrons_tried_in_either_method": [1], "starts": {"HSE06": 4, "r²SCAN": 11}, "largest_force_ev_per_angstrom": 0.036, "relaxed_positions_of_atoms_that_moved_over_0.15_angstrom": {"O14": [10.4, 5.13, 1.89], "O27": [0.67, 2.58, 3.08], "O30": [0.57, 6.99, 0.61], "O32": [8.21, 3.56, 2.51], "O34": [9.61, 1.48, 1.28], "O36": [9.44, 0.59, 9.79], "O41": [3.12, 4.96, 3.48], "O48": [7.08, 8.36, 8.65], "O49": [8.92, 9.15, 10.69], "O65": [7.74, 1.01, 7.82], "O66": [9.73, 9.15, 8.31], "Ti93": [0.22, 8.46, 9.99], "Ti95": [5.93, 7.21, 9.2], "Ti98": [9.78, -0.24, 1.0], "Ti101": [9.9, 3.27, 1.95], "Sn108": [8.15, 10.19, 8.9]}}, {"charge": "−2", "unpaired_electrons": 2, "carriers": "some trapped elsewhere in the film", "lowest_of_the_charges_tried_at_fermi_levels": "above 3.76 eV", "formation_energy_in_r2scan_ev": 10.84, "correction_included_in_hse06_ev": -0.05, "bonds_of_the_added_Sn": "O at 1.97, O at 1.99, O at 2.02, O at 2.02, O at 2.18, O at 2.23 Å", "atoms_with_most_spin": [{"atom": "Ti73", "spin": 0.84, "from_the_added_atom_angstrom": 5.6, "bonds": "O at 1.98, O at 2.00, O at 2.03, O at 2.07, O at 2.11, O at 2.12 Å"}, {"atom": "Ti94", "spin": 0.73, "from_the_added_atom_angstrom": 5.8, "bonds": "O at 1.85, O at 1.96, O at 1.98, O at 2.02, O at 2.02 Å"}], "other_minima": [{"uncorrected_energy_over_this_in_hse06_ev": 0.48, "unpaired_electrons": 0}], "unpaired_electrons_tried_in_either_method": [0, 2], "starts": {"HSE06": 4, "r²SCAN": 20}, "largest_force_ev_per_angstrom": 0.021, "relaxed_positions_of_atoms_that_moved_over_0.15_angstrom": {"O11": [5.08, 6.21, 7.45]}}]}